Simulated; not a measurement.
{"material": "amorphous Ti₀.₆B₀.₄O₁.₃₁N₀.₃₃ on GaN", "family": "amorphous insulators on GaN and silicon carbide", "design": {"channel": "GaN", "host": "Ti", "guest": "B", "share": 0.4, "nitrogen": 0.2}, "what": "one cell of amorphous Ti₀.₆B₀.₄O₁.₃₁N₀.₃₃", "formula": "Ti27B18N14O60", "method": "Quenched from the melt with the learned potential PET-MAD, which also gave the vibrations, and relaxed with its cell in r²SCAN (our DFT code). The gap with vibrations is from one snapshot, so its difference from the gap at rest is noisy. A gap is at Γ. It passes over one filled level for every 20 anions, and up to as many empty ones that are spread over fewer than ten atoms. The optical permittivity is from r²SCAN in VASP.", "check_against_measurements": {"summary": "Barriers for holes were compared with 18 photoemission values from three groups, mostly of simple oxides on GaN. A change of insulator within one group's values was 0.63 eV off, against 1.03 eV for predicting no change, but among the metal oxides alone it was hardly better than predicting no change. Barriers for electrons failed the same check (1.6 eV off, no better than no change), and oxynitrides, the interface's own dipole and the other properties are unchecked.", "properties": {"barrier for holes": {"bar": "missed, with an error in a change of 0.63 eV, where 0.5 was allowed and predicting no change gives 1.03", "least_change_taken_as_resolved": "0.65 eV"}}, "failed": {"barrier for electrons": "an error in a change of 1.63 eV, against a bar of 0.50 and 1.60 for predicting no change"}}, "known_limit": "Against 12 measured cases on GaN and SiC, ten of this method's conduction edges were within about 0.8 eV, as often high as low. MgO's was about 3 eV too low, and that of an oxide of Al and Ti 1.5 eV too high. So a change in the barrier for electrons between insulators was no better than predicting none.", "caveats": ["By our own rule, a cell is partly crystallised if its cations' strongest Bragg peak is over half a perfect crystal's. Glassy ones have 0.15 to 0.4 of it, and some lie between.", "The hybrid's gaps of these glasses can miss those of real films by about 2 eV either way. Silica's is 9.9 eV against a measured 8.9 (Afanas'ev and Stesmans, 2000), and MgO's barriers on GaN are 2.3 eV for holes and 0.1 for electrons, against a measured 1.2 and 2.8 (Supardan and colleagues, 2019)."], "quench_ps": 14.1, "partly_crystallised": false, "density_g_cm3": 2.553, "optical_permittivity_zz": 3.666, "gap_ev": {"r2scan": 2.955, "hse06": 3.993, "dielectric_dependent_pbe0": 4.955, "dielectric_dependent_pbe0_with_vibrations": 4.932}, "cations": {"B": {"anions_around": 3.056, "median_bond_angstrom": 1.407}, "Ti": {"anions_around": 5.148, "median_bond_angstrom": 1.931}}, "largest_force_left_ev_angstrom": 0.054, "structure_from_learned_potential": {"lattice_angstrom": [[11.917, 0.0, 0.0], [0.0, 11.917, 0.0], [0.0, 0.0, 11.917]], "sites_fractional": [["N", 0.9425, 0.8461, 0.0871], ["O", 0.4541, 0.7258, 0.5691], ["N", 0.6118, 0.4711, 0.1265], ["O", 0.249, 0.7106, 0.3859], ["O", 0.0446, 0.5625, 0.383], ["O", 0.4737, 0.819, 0.9307], ["O", 0.5282, 0.0157, 0.0034], ["Ti", 0.7147, 0.7287, 0.9012], ["O", 0.5887, 0.1354, 0.512], ["O", 0.2993, 0.8844, 0.0704], ["O", 0.231, 0.3775, 0.9988], ["N", 0.1536, 0.1468, 0.5638], ["O", 0.7441, 0.9977, 0.095], ["N", 0.4417, 0.3967, 0.0131], ["Ti", 0.5793, 0.9037, 0.3257], ["O", 0.3106, 0.7148, 0.8786], ["Ti", 0.1067, 0.4715, 0.9905], ["Ti", 0.922, 0.6877, 0.0333], ["O", 0.8295, 0.4537, 0.288], ["Ti", 0.9531, 0.7006, 0.4964], ["O", 0.1699, 0.519, 0.8353], ["Ti", 0.765, 0.4369, 0.1301], ["Ti", 0.5529, 0.8993, 0.8144], ["B", 0.7604, 0.2773, 0.0031], ["Ti", 0.7962, 0.8634, 0.1401], ["O", 0.0831, 0.3425, 0.6764], ["B", 0.4039, 0.4163, 0.5271], ["O", 0.1946, 0.006, 0.408], ["O", 0.7623, 0.3847, 0.9547], ["B", 0.0251, 0.7999, 0.1648], ["B", 0.4023, 0.7273, 0.9443], ["B", 0.0093, 0.2668, 0.7256], ["O", 0.9546, 0.7789, 0.6238], ["O", 0.9077, 0.3012, 0.7659], ["Ti", 0.9793, 0.5439, 0.231], ["Ti", 0.3064, 0.3106, 0.305], ["B", 0.8943, 0.3358, 0.5039], ["O", 0.9627, 0.5298, 0.7735], ["O", 0.6458, 0.3019, 0.6927], ["N", 0.4587, 0.0303, 0.2177], ["Ti", 0.6132, 0.7328, 0.5917], ["O", 0.0401, 0.8045, 0.423], ["B", 0.6646, 0.1074, 0.4265], ["N", 0.6453, 0.8187, 0.4589], ["O", 0.7531, 0.8445, 0.2941], ["B", 0.0881, 0.0946, 0.6533], ["O", 0.32, 0.334, 0.5399], ["O", 0.7666, 0.1136, 0.642], ["N", 0.3765, 0.1816, 0.3697], ["Ti", 0.5115, 0.3458, 0.1513], ["Ti", 0.6738, 0.0392, 0.9665], ["O", 0.5482, 0.8335, 0.1894], ["B", 0.5509, 0.1077, 0.2384], ["B", 0.5454, 0.3854, 0.3876], ["O", 0.0759, 0.9819, 0.6544], ["O", 0.6059, 0.0492, 0.801], ["N", 0.3814, 0.5343, 0.5264], ["O", 0.4601, 0.1797, 0.669], ["Ti", 0.1711, 0.8417, 0.3602], ["O", 0.4527, 0.9127, 0.6976], ["O", 0.7511, 0.7405, 0.0597], ["B", 0.2393, 0.877, 0.1668], ["Ti", 0.1643, 0.6844, 0.8525], ["O", 0.0336, 0.1558, 0.7333], ["O", 0.1041, 0.8241, 0.8226], ["O", 0.8154, 0.7062, 0.4316], ["O", 0.4651, 0.381, 0.3041], ["Ti", 0.6769, 0.4323, 0.6133], ["B", 0.8141, 0.1538, 0.5492], ["O", 0.3366, 0.3005, 0.1511], ["O", 0.2748, 0.4696, 0.3234], ["O", 0.1515, 0.4804, 0.5318], ["O", 0.0847, 0.4795, 0.1477], ["O", 0.5661, 0.2044, 0.1795], ["Ti", 0.3599, 0.0245, 0.3494], ["O", 0.7832, 0.2843, 0.1165], ["B", 0.3303, 0.3611, 0.0467], ["O", 0.9882, 0.4038, 0.9448], ["Ti", 0.3782, 0.8818, 0.5707], ["O", 0.6271, 0.6021, 0.9084], ["O", 0.6325, 0.7786, 0.7435], ["Ti", 0.1544, 0.3028, 0.521], ["O", 0.7581, 0.4838, 0.7239], ["O", 0.3333, 0.0465, 0.5362], ["O", 0.8695, 0.5438, 0.0926], ["Ti", 0.0937, 0.8308, 0.6732], ["O", 0.7759, 0.1231, 0.4439], ["Ti", 0.4533, 0.9203, 0.1018], ["O", 0.2384, 0.8424, 0.5852], ["N", 0.9893, 0.6895, 0.1974], ["B", 0.0347, 0.4958, 0.4822], ["N", 0.5888, 0.5784, 0.5781], ["Ti", 0.0886, 0.5158, 0.7008], ["O", 0.1424, 0.6667, 0.6917], ["O", 0.4286, 0.6484, 0.024], ["N", 0.7903, 0.3961, 0.4911], ["N", 0.1289, 0.8466, 0.2026], ["O", 0.4487, 0.9131, 0.4243], ["O", 0.7299, 0.1835, 0.9481], ["O", 0.902, 0.2297, 0.5473], ["Ti", 0.8651, 0.4271, 0.8332], ["B", 0.2213, 0.0654, 0.5041], ["Ti", 0.4389, 0.2059, 0.5254], ["B", 0.7425, 0.788, 0.3962], ["O", 0.975, 0.5581, 0.5648], ["B", 0.7606, 0.4212, 0.3771], ["O", 0.3035, 0.8963, 0.2641], ["N", 0.5136, 0.3645, 0.5032], ["Ti", 0.6188, 0.1553, 0.6832], ["O", 0.0689, 0.6415, 0.9762], ["O", 0.6497, 0.4068, 0.3464], ["O", 0.1701, 0.2798, 0.3731], ["Ti", 0.5291, 0.5335, 0.0049], ["B", 0.4712, 0.6071, 0.5566], ["O", 0.6943, 0.8914, 0.9047], ["N", 0.6233, 0.0611, 0.3244], ["Ti", 0.2465, 0.5656, 0.4284], ["O", 0.854, 0.6881, 0.8843], ["O", 0.9975, 0.3779, 0.471]]}, "structure_after_r2scan": {"lattice_angstrom": [[12.066, -0.029, 0.117], [-0.029, 11.706, 0.396], [0.117, 0.396, 12.187]], "sites_fractional": [["N", 0.9458, 0.8443, 0.0792], ["O", 0.4492, 0.7239, 0.5639], ["N", 0.6205, 0.4765, 0.1271], ["O", 0.2381, 0.7298, 0.4005], ["O", 0.0224, 0.5688, 0.3835], ["O", 0.4531, 0.8234, 0.8676], ["O", 0.5206, 0.0072, 0.0175], ["Ti", 0.7272, 0.7261, 0.8906], ["O", 0.5867, 0.1408, 0.5076], ["O", 0.3043, 0.8775, 0.0665], ["O", 0.2339, 0.3835, 0.0095], ["N", 0.1557, 0.1443, 0.5608], ["O", 0.7378, 0.9787, 0.0825], ["N", 0.4393, 0.4248, 0.0278], ["Ti", 0.5784, 0.9064, 0.3279], ["O", 0.3071, 0.6879, 0.8967], ["Ti", 0.0971, 0.4574, 0.9984], ["Ti", 0.9243, 0.6856, 0.0296], ["O", 0.8287, 0.4436, 0.2887], ["Ti", 0.9559, 0.7015, 0.4848], ["O", 0.1578, 0.5007, 0.8379], ["Ti", 0.7699, 0.4294, 0.1347], ["Ti", 0.5674, 0.8925, 0.7933], ["B", 0.7532, 0.2719, 0.0097], ["Ti", 0.8006, 0.851, 0.1371], ["O", 0.084, 0.3385, 0.6759], ["B", 0.4032, 0.4141, 0.527], ["O", 0.1935, 0.0005, 0.4158], ["O", 0.7599, 0.3808, 0.9556], ["B", 0.0272, 0.7952, 0.1554], ["B", 0.4033, 0.7335, 0.93], ["B", 0.012, 0.258, 0.7279], ["O", 0.9787, 0.7771, 0.6043], ["O", 0.9139, 0.2897, 0.7741], ["Ti", 0.9775, 0.5335, 0.234], ["Ti", 0.3066, 0.3298, 0.3134], ["B", 0.8908, 0.3361, 0.5091], ["O", 0.9588, 0.5258, 0.7764], ["O", 0.6342, 0.2999, 0.6902], ["N", 0.4655, 0.0435, 0.2257], ["Ti", 0.6035, 0.748, 0.5965], ["O", 0.0246, 0.8153, 0.3919], ["B", 0.6654, 0.1093, 0.4286], ["N", 0.6463, 0.8218, 0.4576], ["O", 0.7458, 0.8364, 0.2883], ["B", 0.091, 0.0889, 0.6518], ["O", 0.317, 0.3324, 0.534], ["O", 0.754, 0.1056, 0.6447], ["N", 0.3737, 0.1898, 0.37], ["Ti", 0.5102, 0.3617, 0.1639], ["Ti", 0.6578, 0.033, 0.9643], ["O", 0.5316, 0.8322, 0.2068], ["B", 0.5581, 0.1177, 0.246], ["B", 0.545, 0.3974, 0.3923], ["O", 0.082, 0.9744, 0.6545], ["O", 0.5949, 0.0502, 0.806], ["N", 0.3841, 0.5337, 0.5307], ["O", 0.4528, 0.1675, 0.6628], ["Ti", 0.1588, 0.8537, 0.3457], ["O", 0.5143, 0.9031, 0.6463], ["O", 0.7612, 0.733, 0.0542], ["B", 0.2342, 0.8854, 0.1531], ["Ti", 0.1667, 0.6638, 0.8548], ["O", 0.0363, 0.1449, 0.7309], ["O", 0.1044, 0.8049, 0.8229], ["O", 0.8142, 0.7089, 0.4379], ["O", 0.4667, 0.3986, 0.3097], ["Ti", 0.6785, 0.4378, 0.6159], ["B", 0.8069, 0.149, 0.5538], ["O", 0.337, 0.3193, 0.1651], ["O", 0.2781, 0.4924, 0.3291], ["O", 0.1503, 0.486, 0.5214], ["O", 0.075, 0.46, 0.1555], ["O", 0.5708, 0.2214, 0.1892], ["Ti", 0.3569, 0.0344, 0.3448], ["O", 0.7849, 0.2752, 0.1176], ["B", 0.3308, 0.3799, 0.0586], ["O", 0.9825, 0.3876, 0.951], ["Ti", 0.3879, 0.8809, 0.5659], ["O", 0.6415, 0.5974, 0.9043], ["O", 0.6611, 0.7729, 0.7376], ["Ti", 0.1523, 0.3053, 0.5206], ["O", 0.7625, 0.4702, 0.7226], ["O", 0.3331, 0.044, 0.5322], ["O", 0.8744, 0.5352, 0.0922], ["Ti", 0.1054, 0.8214, 0.6759], ["O", 0.7744, 0.121, 0.4507], ["Ti", 0.441, 0.9289, 0.1271], ["O", 0.2575, 0.8418, 0.6188], ["N", 0.9918, 0.6813, 0.1878], ["B", 0.031, 0.4992, 0.4832], ["N", 0.5873, 0.5841, 0.588], ["Ti", 0.0832, 0.5098, 0.7028], ["O", 0.1508, 0.6551, 0.693], ["O", 0.4586, 0.6838, 0.0184], ["N", 0.7888, 0.3985, 0.4927], ["N", 0.1282, 0.8462, 0.189], ["O", 0.4402, 0.9111, 0.4157], ["O", 0.7111, 0.1808, 0.9618], ["O", 0.8938, 0.2263, 0.5543], ["Ti", 0.8667, 0.4142, 0.8373], ["B", 0.221, 0.0609, 0.5052], ["Ti", 0.4377, 0.2033, 0.5212], ["B", 0.7406, 0.7872, 0.3953], ["O", 0.9791, 0.5577, 0.5687], ["B", 0.7587, 0.4243, 0.3813], ["O", 0.2874, 0.9347, 0.2432], ["N", 0.5104, 0.3652, 0.5033], ["Ti", 0.6088, 0.1536, 0.6789], ["O", 0.07, 0.6239, 0.9781], ["O", 0.6482, 0.426, 0.3533], ["O", 0.1698, 0.2941, 0.3757], ["Ti", 0.5393, 0.5514, 0.0105], ["B", 0.4732, 0.6058, 0.5599], ["O", 0.6802, 0.8817, 0.9026], ["N", 0.628, 0.0664, 0.3292], ["Ti", 0.2584, 0.5777, 0.4387], ["O", 0.8679, 0.6928, 0.8822], ["O", 0.9956, 0.3784, 0.4788]]}, "run_times": ["r²SCAN and HSE06 on the channel's crystal in our DFT code (4 atoms): 11 s on 16 vCPUs (Intel Xeon).", "melt, quench and vibrations of the glass with PET-MAD, 6 runs (119 atoms): 1,343 to 1,456 s each on 4 vCPUs (Intel Xeon).", "r²SCAN relaxation of the glass in our DFT code, 6 runs (119 atoms): 259 to 943 s each on 16 vCPUs (AMD EPYC, Intel Xeon).", "levels of the glass in our DFT code, once with HSE06 and twice with dielectric-dependent PBE0, 6 runs (119 atoms): 403 to 967 s each on 16 vCPUs (AMD EPYC, Intel Xeon).", "melt and quench of the insulator on the channel with PET-MAD, 10 runs (300 atoms): 793 to 1,787 s each on 16 vCPUs (AMD EPYC, Intel Xeon).", "r²SCAN relaxation of the stack in our DFT code, 10 runs (390 atoms): 435 to 872 s each on 16 vCPUs (AMD EPYC, Intel Xeon)."]}